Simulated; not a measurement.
{"formula": "BaAuIn2", "space_group": "Cmcm", "property": "orbital make-up of the electronic states", "method": {"name": "r²SCAN, with Löwdin's projections of the states", "program": "our DFT code", "known_error": "In our tests on 61 crystals, our DFT code and VASP agreed within 0.05 eV on a centre and 1 point on a share nine times in ten, but another choice of orbitals often changes a share by 10 to 60% of itself, and typically moves a centre by 0.1 eV, or by 0.3 for an early metal's d and 0.7 for a metal's p."}, "notes": ["Our DFT code projects the states on free atoms' orbitals, made orthogonal by Löwdin's method, and our own script averages over energy, so counts and shares are approximate.", "A shell's centre is the mean energy of the middle 80% of its filled states, over all its element's atoms, and its marks are the means around their 10% and 90% points. Its count includes its share of the bonds, so a formally empty shell has one too.", "Energies are from the Fermi level, and states are counted down to −12 eV, or −17 for Ba 5p, In 5s and In 5p. A shell may have gaps between its marks, so its centre is a mean and needn't be a level. Weight in a distant band can pull a mark far out, and the centre too.", "Densities of states are of both spins, and are converged to about 5%, except beside narrow peaks and in dips. Those at the Fermi level are averaged over about 0.1 eV, so beside a steep edge they take in its tail.", "The rest of the states lies in shells that aren't named, such as most elements' outer s, or in no orbital, as between the atoms. Most metals' empty p shells aren't projected on, so their neighbours' counts and shares take in part of that weight.", "The empty d shell of Ba is projected on for the shares, and not for the counts.", "The d shell of Ba is wide enough to take in part of the neighbours' states, so its weight at the Fermi level can be too high.", "These states are calculated without spin–orbit coupling, which would split Au 5d, Ba 5p and In 5p."], "values": {"filled_shells": {"Ba 5p": {"electrons_per_atom": 6.0, "centre_eV": -14.07, "lower_mark_eV": -14.4, "upper_mark_eV": -13.8}, "Au 5d": {"electrons_per_atom": 9.6, "centre_eV": -4.89, "lower_mark_eV": -5.8, "upper_mark_eV": -4.0}, "In 5s": {"electrons_per_atom": 1.4, "centre_eV": -5.21, "lower_mark_eV": -8.0, "upper_mark_eV": -1.6}, "In 5p": {"electrons_per_atom": 2.4, "centre_eV": -2.5, "lower_mark_eV": -7.2, "upper_mark_eV": -0.3}}, "states_at_the_fermi_level_per_eV_per_atom": 0.46, "mean_states_per_eV_per_atom_in_ranges_from_the_fermi_level": {"−1.5 to 0 eV": 0.51, "−0.3 to 0 eV": 0.49, "0 to 0.3 eV": 0.4, "0 to 1.5 eV": 0.42}, "shares_at_the_fermi_level_percent": {"In 5p": 52, "Ba 5d": 29, "In 5s": 7, "Au 5d": 4, "the rest": 8}, "states_at_the_fermi_level_per_eV_per_atom_of_its_element": {"Ba 5d": 0.53, "Au 5d": 0.08, "In 5s": 0.065, "In 5p": 0.48}}, "structure": {"cell": {"a": 4.576, "b": 12.557, "c": 7.996}, "sites": [["Ba", "4c", 0, 0.0513, 0.25], ["Au", "4c", 0, 0.7738, 0.25], ["In", "8f", 0, 0.339, 0.0572]], "relaxed_in": "r²SCAN", "starting_structure": "a calculated one from the Alexandria database"}, "ground_state": {"method": "r²SCAN", "program": "our DFT code", "energy_above_hull_meV_per_atom": 28, "magnetic_order": "none"}, "notes_on_the_results": {"notes": ["Within 1.5 eV of the Fermi level the density of states, per eV and atom and averaged over about 0.1 eV, is highest (0.58) at −0.40 eV. Within 1.5 eV of the Fermi level it is lowest (0.30) at the lower end of that range."]}, "run_times": {"this_property": ["Our DFT code, r²SCAN single point with density of states, 2 runs (8 atoms, 320 k-points, 2,025-point k-mesh for the density of states): 29 to 34 s each on 16 vCPUs (AMD EPYC).", "Of these, the runs added for the analysis of the shells (methods run: r²SCAN) used 7.7 vCPU-minutes.", "Of these, the runs added for the analysis of the Fermi level (methods run: r²SCAN) used 9.1 vCPU-minutes.", "A calculation may also rest on runs that weren't added for it."]}}